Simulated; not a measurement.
{"material": "P-42₁c Pd₄Se(100) on P6₃/mmc CrSb(10-10)", "family": "joints between two conductors", "design": {"substrate": "CrSb", "film": "Pd4Se", "fit": 1}, "method": "One abrupt interface between two stoichiometric slabs in vacuum, at 0 K, with the film strained to the substrate. Indices are on the axes of each space group's standard setting. Each crystal was relaxed beforehand in r²SCAN+rVV10 in VASP. The learned potential PET-MAD ranked its faces and endings, and with D3 chose the arrangement, and but for magnetic metals and some other magnets set the film's thinning and inner displacements and each slab's far face, which DFT holds as they are. r²SCAN+rVV10 in our DFT code (PAW, 480 eV, dipole correction) relaxed up to 6 Å on each side of the interface, and the same atoms of each slab alone, for up to three pairs of endings. The values are those of the pair with the highest work of separation less the cost of its two cuts, which is the potential's less what the bare slabs gain in DFT.", "check_against_measurements": {"summary": "The works were compared with published values for 30 pairs. The 6 pairs of solid elements, whose values rest on estimated surface energies, were 0.27 J/m² off (root mean square), but the 24 of a metal on a carbide, nitride or boride, mostly measured as liquid drops and then raised by 28% (the median by which the solid metals' calculated surface energies exceed their liquids' measured surface tensions), were 1.3 J/m² too high on average, and their differences hardly beat predicting none (1.15 against 1.26 J/m²). The work functions of 41 faces, nearly all of elements, were 0.31 eV off, and 0.11 eV too low on average. Works between other compounds, and the distance, are unchecked. About a fifth of the library was added after this comparison: most of its magnets, ordered alloys and semimetals, every crystal of over 24 atoms, and those with Pr, Nd or a noble gas.", "properties": {"work of separation": {"bar": "missed, with an error in a change of 1.18 J/m², against a bar of 0.45 and 1.44 for predicting no change", "least_change_taken_as_resolved": "1.45 J/m²"}, "contact potential": {"bar": "missed, with an error in a change of 0.41 eV, against a bar of 0.30 and 0.82 for predicting no change", "least_change_taken_as_resolved": "0.45 eV"}}}, "warnings": ["r²SCAN often makes a magnetic metal's moments too large, as it may CrSb's.", "Nothing tests how far the two crystals would react in time, or whether this interface could be grown. Other faces, endings or oxygen contents can give very different values."], "caution": "Some of these results are doubtful; see the notes after them.", "substrate": {"formula": "CrSb", "space_group": "P6_3/mmc", "lattice_lengths_A": [4.161, 4.161, 5.501], "face": "(10-10)", "cells_in_the_ending": 1, "outer_planes_before_relaxing": "Sb, Cr₂ at 1.2 Å, Sb at 2.4 Å", "on_the_relaxed_bare_face": "each element's outermost atom lies at a depth of 0.0 Å for Sb and 1.1 Å for Cr", "space_group_note": "The group is that without the spins. The cell was relaxed in a magnetic order of lower symmetry.", "bare_work_function_eV": 5.01}, "film": {"formula": "Pd4Se", "space_group": "P-42_1c", "lattice_lengths_A": [5.255, 5.255, 5.677], "face": "(100)", "cells_in_the_ending": 1, "outer_planes_before_relaxing": "Pd, Pd₂ at 0.6 Å, Pd at 1.3 Å, Se at 2.0 Å", "on_the_relaxed_bare_face": "each element's outermost atom lies at a depth of 0.0 Å for Pd and 1.6 Å for Se", "note": "The lattice lengths are the unstrained crystal's, and the bare levels the strained film's.", "bare_work_function_eV": 4.86}, "fit": "3 cells of Pd₄Se(100) on 4 of CrSb(10-10), with [010] along [0001], in 91.6 Å² and 139 atoms; the film is strained by +4.7% and −2.3% in the plane and −1.0% along its normal", "values": {"work_of_separation_J_per_m2": 3.02, "shortest_distance_across_A": 2.54, "contact_potential_eV": -0.15}, "standard_errors": {}, "definitions": {"work_of_separation_J_per_m2": "The energy to part the interface into two relaxed slabs, with the film still strained.", "shortest_distance_across_A": "The shortest distance between an atom of the substrate and one of the film.", "contact_potential_eV": "The film's work function less the substrate's, on the bare faces that join."}, "search": ["the learned potential PET-MAD, with D3's dispersion, relaxed 32 placings of 2 pairs of endings, and has a work of separation of 3.60 J/m² for this one", "CrSb ends, before relaxing and in one cell of its face, in Sb, Cr₂ at 1.2 Å, Sb at 2.4 Å", "Pd₄Se ends, before relaxing and in one cell of its face, in Pd, Pd₂ at 0.6 Å, Pd at 1.3 Å, Se at 2.0 Å", "the potential has no spin, and was given V in place of Cr", "in the search, magnetic CrSb kept its bulk's structure throughout"], "other_endings": ["in the same DFT with Pd₄Se ending in Se, Pd at 0.7 Å, Pd₂ at 1.3 Å, Pd at 2.0 Å, which ranks 1.04 J/m² behind: contact potential +0.16 eV and work of separation 1.97 J/m², with a bare work function of 5.17 eV for Pd₄Se and Se–Cr nearest across (its joined cell's furthest atom, of Se, moved 1.88 Å; less sure, for a rearranged joined cell)"], "bonding": "shortest distance across 2.54 Å (Pd–Sb, the film's atom first); contacts within 1.17 times their covalent radii and 0.7 Å of both atoms' shortest: Pd–Sb 20.8 per nm² at 2.54–2.98 Å, Pd–Cr 19.7 per nm² at 2.62–3.11 Å", "magnetism": ["bulk CrSb is antiferromagnetic, with 3.4 µB on Cr, which came lowest from 6 collinear starts in VASP's r²SCAN before it was relaxed, by 107 meV for each magnetic atom; longer and non-collinear orders weren't tried, and the real crystal's may differ", "in our DFT code's spheres, which differ from VASP's, its magnetic atoms nearest the interface have 3.2 to 3.4 µB on Cr, against 3.4 µB on Cr at the bare face; inside the slab they have 3.2 µB on Cr", "CrSb's cells are counted as magnetic ones, and its slab's moments needn't cancel", "with spins started as in the bulk, the joined cell has 0.4 µB, and its parts 0.0"], "moments_of_the_structures_atoms_bohr_magnetons": [0.0, 3.42, -3.41, 0.0, 0.0, 3.21, -3.2, 0.0, -0.0, 3.22, -3.22, 0.01, -0.0, 3.36, -3.25, 0.01, 0.0, 3.42, -3.41, -0.0, 0.0, 3.21, -3.2, 0.0, 0.0, 3.19, -3.18, -0.01, 0.01, 3.2, -3.31, -0.0, 0.0, 3.42, -3.41, -0.0, 0.0, 3.21, -3.2, 0.0, 0.0, 3.17, -3.2, -0.0, -0.0, 3.23, -3.21, 0.0, 0.0, 3.42, -3.41, -0.0, 0.0, 3.21, -3.2, 0.0, 0.0, 3.22, -3.23, -0.0, -0.0, 3.28, -3.18, 0.01, -0.0, -0.0, 0.0, 0.0, -0.0, 0.0, -0.0, -0.0, 0.0, -0.0, -0.0, 0.0, 0.0, -0.0, 0.0, -0.0, -0.0, 0.0, -0.0, 0.0, -0.0, 0.0, 0.01, 0.03, -0.01, 0.0, 0.0, 0.0, 0.0, 0.0, -0.0, -0.0, 0.0, -0.0, 0.0, -0.0, 0.0, 0.0, -0.0, 0.0, -0.0, 0.01, -0.01, 0.02, 0.01, 0.01, -0.01, 0.02, 0.01, 0.02, 0.0, 0.0, 0.0, 0.0, 0.0, 0.0, 0.0, -0.0, 0.0, 0.0, -0.0, -0.0, 0.0, 0.01, -0.0, 0.0, 0.01, 0.03, 0.0, -0.0, 0.0, 0.01, 0.0, -0.02, -0.03], "structure": {"cell_A": [[0.0, 5.501, 0.0], [-16.644, 0.0, 0.0], [0.0, 0.0, 40.32]], "symbols": "Sb Cr Cr Sb Sb Cr Cr Sb Sb Cr Cr Sb Sb Cr Cr Sb Sb Cr Cr Sb Sb Cr Cr Sb Sb Cr Cr Sb Sb Cr Cr Sb Sb Cr Cr Sb Sb Cr Cr Sb Sb Cr Cr Sb Sb Cr Cr Sb Sb Cr Cr Sb Sb Cr Cr Sb Sb Cr Cr Sb Sb Cr Cr Sb Se Pd Pd Pd Pd Se Pd Pd Pd Pd Se Pd Pd Pd Pd Se Pd Pd Pd Pd Se Pd Pd Pd Pd Se Pd Pd Pd Pd Se Pd Pd Pd Pd Se Pd Pd Pd Pd Se Pd Pd Pd Pd Se Pd Pd Pd Pd Se Pd Pd Pd Pd Se Pd Pd Pd Pd Se Pd Pd Pd Pd Se Pd Pd Pd Pd Se Pd Pd Pd Pd", "substrate_atoms": 64, "positions_from_the_learned_potential_A": [[-12.48, 1.38, 6.96], [-10.4, 0.0, 8.16], [-10.4, 2.75, 8.16], [-8.32, 4.13, 9.36], [-10.4, 1.38, 10.56], [-8.32, 0.0, 11.76], [-8.32, 2.75, 11.76], [-10.4, 4.13, 12.96], [-12.48, 1.38, 14.16], [-10.4, 0.0, 15.36], [-10.4, 2.75, 15.36], [-8.32, 4.13, 16.57], [-10.4, 1.38, 17.77], [-12.48, 0.0, 18.97], [-12.48, 2.75, 18.97], [-10.4, 4.13, 20.17], [-8.32, 1.38, 6.96], [-6.24, 0.0, 8.16], [-6.24, 2.75, 8.16], [-4.16, 4.13, 9.36], [-6.24, 1.38, 10.56], [-4.16, 0.0, 11.76], [-4.16, 2.75, 11.76], [-6.24, 4.13, 12.96], [-8.32, 1.38, 14.16], [-6.24, 0.0, 15.36], [-6.24, 2.75, 15.36], [-4.16, 4.13, 16.57], [-6.24, 1.38, 17.77], [-8.32, 0.0, 18.97], [-8.32, 2.75, 18.97], [-6.24, 4.13, 20.17], [-4.16, 1.38, 6.96], [-2.08, 0.0, 8.16], [-2.08, 2.75, 8.16], [-0.0, 4.13, 9.36], [-2.08, 1.38, 10.56], [-0.0, 0.0, 11.76], [-0.0, 2.75, 11.76], [-2.08, 4.13, 12.96], [-4.16, 1.38, 14.16], [-2.08, 0.0, 15.36], [-2.08, 2.75, 15.36], [-0.0, 4.13, 16.57], [-2.08, 1.38, 17.77], [-4.16, 0.0, 18.97], [-4.16, 2.75, 18.97], [-2.08, 4.13, 20.17], [-16.64, 1.38, 6.96], [-14.56, 0.0, 8.16], [-14.56, 2.75, 8.16], [-12.48, 4.13, 9.36], [-14.56, 1.38, 10.56], [-12.48, 0.0, 11.76], [-12.48, 2.75, 11.76], [-14.56, 4.13, 12.96], [-16.64, 1.38, 14.16], [-14.56, 0.0, 15.36], [-14.56, 2.75, 15.36], [-12.48, 4.13, 16.57], [-14.56, 1.38, 17.77], [0.0, 0.0, 18.97], [0.0, 2.75, 18.97], [-14.56, 4.13, 20.17], [-0.14, 3.23, 33.36], [-14.84, 4.45, 32.54], [-0.97, 5.16, 32.13], [-1.94, 2.45, 31.92], [-15.85, 1.83, 31.58], [-2.88, 0.46, 30.79], [-15.89, 4.38, 30.06], [-2.04, 3.92, 29.53], [-0.96, 1.14, 29.36], [-14.86, 1.68, 28.85], [-0.13, 3.16, 28.16], [-14.87, 4.66, 27.5], [-0.99, 5.2, 26.97], [-2.04, 2.44, 26.75], [-15.83, 1.89, 26.33], [-2.9, 0.46, 25.58], [-16.02, 4.3, 25.0], [-2.26, 3.82, 24.34], [-0.84, 1.17, 24.41], [-14.79, 1.83, 23.63], [-0.2, 3.09, 23.03], [-15.05, 4.85, 22.54], [-1.16, 5.27, 22.22], [-2.25, 1.48, 20.46], [-15.98, 1.57, 21.04], [-11.23, 3.23, 33.36], [-9.29, 4.45, 32.54], [-12.07, 5.16, 32.13], [-13.04, 2.45, 31.92], [-10.3, 1.83, 31.58], [-13.98, 0.46, 30.79], [-10.34, 4.38, 30.06], [-13.14, 3.92, 29.53], [-12.06, 1.14, 29.36], [-9.31, 1.68, 28.85], [-11.23, 3.16, 28.16], [-9.32, 4.66, 27.5], [-12.09, 5.2, 26.97], [-13.14, 2.44, 26.75], [-10.38, 1.77, 26.25], [-14.03, 0.42, 25.57], [-10.37, 4.22, 25.03], [-13.22, 3.89, 24.44], [-12.06, 0.89, 24.05], [-9.35, 1.89, 23.6], [-11.44, 3.01, 23.11], [-9.85, 5.01, 22.53], [-12.49, 4.9, 21.67], [-13.19, 1.95, 21.22], [-10.4, 1.4, 20.48], [-5.68, 3.23, 33.36], [-3.74, 4.45, 32.54], [-6.52, 5.16, 32.13], [-7.49, 2.45, 31.92], [-4.76, 1.83, 31.58], [-8.43, 0.46, 30.79], [-4.8, 4.38, 30.06], [-7.59, 3.92, 29.53], [-6.51, 1.14, 29.36], [-3.77, 1.68, 28.85], [-5.68, 3.16, 28.16], [-3.77, 4.66, 27.5], [-6.54, 5.2, 26.97], [-7.59, 2.44, 26.75], [-4.81, 2.1, 25.94], [-8.47, 0.36, 25.51], [-4.87, 4.82, 24.77], [-7.51, 3.9, 24.24], [-6.74, 1.09, 23.87], [-3.37, 1.41, 23.23], [-5.32, 2.93, 23.37], [-4.15, 4.61, 21.78], [-7.68, 0.58, 21.24], [-8.17, 3.15, 21.55], [-5.09, 1.67, 21.03]], "relaxed_positions_A": [[-12.48, 1.38, 6.96], [-10.4, 0.0, 8.16], [-10.4, 2.75, 8.16], [-8.32, 4.13, 9.36], [-10.4, 1.38, 10.56], [-8.32, 0.0, 11.76], [-8.32, 2.75, 11.76], [-10.4, 4.13, 12.96], [-12.48, 1.38, 14.16], [-10.4, -0.0, 15.36], [-10.41, 2.75, 15.37], [-8.31, 4.09, 16.57], [-10.39, 1.36, 17.74], [-12.51, 0.09, 19.08], [-12.43, 2.76, 19.0], [-10.3, 4.14, 20.1], [-8.32, 1.38, 6.96], [-6.24, 0.0, 8.16], [-6.24, 2.75, 8.16], [-4.16, 4.13, 9.36], [-6.24, 1.38, 10.56], [-4.16, 0.0, 11.76], [-4.16, 2.75, 11.76], [-6.24, 4.13, 12.96], [-8.32, 1.38, 14.16], [-6.24, 0.01, 15.35], [-6.24, 2.74, 15.35], [-4.16, 4.15, 16.56], [-6.23, 1.37, 17.74], [-8.28, -0.01, 18.91], [-8.26, 2.68, 19.0], [-6.16, 4.18, 20.24], [-4.16, 1.38, 6.96], [-2.08, 0.0, 8.16], [-2.08, 2.75, 8.16], [0.0, 4.13, 9.36], [-2.08, 1.38, 10.56], [0.0, 0.0, 11.76], [0.0, 2.75, 11.76], [-2.08, 4.13, 12.96], [-4.16, 1.38, 14.16], [-2.08, 0.0, 15.34], [-2.08, 2.75, 15.35], [-0.01, 4.15, 16.57], [-2.11, 1.35, 17.7], [-4.17, 0.05, 18.98], [-4.19, 2.75, 18.91], [-2.12, 4.1, 20.1], [-16.64, 1.38, 6.96], [-14.56, 0.0, 8.16], [-14.56, 2.75, 8.16], [-12.48, 4.13, 9.36], [-14.56, 1.38, 10.56], [-12.48, 0.0, 11.76], [-12.48, 2.75, 11.76], [-14.56, 4.13, 12.96], [-16.64, 1.38, 14.16], [-14.56, 0.0, 15.37], [-14.56, 2.76, 15.37], [-12.48, 4.16, 16.62], [-14.56, 1.38, 17.78], [-0.02, 0.02, 19.0], [-0.06, 2.71, 18.9], [-14.62, 3.94, 20.14], [-0.15, 3.13, 33.39], [-14.86, 4.35, 32.57], [-0.99, 5.05, 32.15], [-1.96, 2.34, 31.94], [-15.87, 1.73, 31.61], [-2.9, 0.35, 30.82], [-15.91, 4.28, 30.08], [-2.06, 3.82, 29.56], [-0.98, 1.04, 29.39], [-14.88, 1.58, 28.88], [-0.15, 3.06, 28.18], [-14.89, 4.56, 27.53], [-1.01, 5.1, 26.99], [-2.06, 2.34, 26.77], [-15.85, 1.79, 26.35], [-2.92, 0.37, 25.63], [-16.03, 4.22, 24.99], [-2.23, 3.73, 24.4], [-0.89, 1.07, 24.43], [-14.86, 1.68, 23.7], [-0.24, 2.98, 23.03], [-15.1, 4.71, 22.51], [-1.23, 5.17, 22.23], [-2.24, 1.49, 20.52], [-16.0, 1.5, 21.14], [-11.25, 3.13, 33.39], [-9.31, 4.35, 32.57], [-12.09, 5.05, 32.15], [-13.06, 2.34, 31.94], [-10.32, 1.73, 31.61], [-13.99, 0.35, 30.82], [-10.36, 4.28, 30.08], [-13.16, 3.82, 29.56], [-12.08, 1.04, 29.39], [-9.33, 1.58, 28.88], [-11.25, 3.06, 28.18], [-9.34, 4.56, 27.53], [-12.11, 5.1, 26.99], [-13.16, 2.34, 26.77], [-10.4, 1.68, 26.27], [-14.04, 0.29, 25.6], [-10.4, 4.12, 25.03], [-13.24, 3.74, 24.44], [-12.07, 0.77, 24.09], [-9.39, 1.77, 23.61], [-11.46, 2.88, 23.04], [-9.9, 4.88, 22.53], [-12.53, 4.77, 21.67], [-13.22, 1.89, 21.42], [-10.35, 1.41, 20.58], [-5.7, 3.13, 33.39], [-3.76, 4.35, 32.57], [-6.54, 5.05, 32.15], [-7.51, 2.34, 31.94], [-4.78, 1.73, 31.61], [-8.45, 0.35, 30.82], [-4.81, 4.28, 30.08], [-7.61, 3.82, 29.56], [-6.53, 1.04, 29.39], [-3.78, 1.58, 28.88], [-5.7, 3.06, 28.18], [-3.79, 4.56, 27.53], [-6.56, 5.1, 26.99], [-7.61, 2.34, 26.77], [-4.83, 1.98, 26.01], [-8.51, 0.25, 25.55], [-4.89, 4.72, 24.81], [-7.52, 3.79, 24.34], [-6.77, 1.03, 23.98], [-3.37, 1.33, 23.25], [-5.3, 2.82, 23.45], [-4.08, 4.49, 21.91], [-7.68, 0.48, 21.42], [-8.05, 3.11, 21.66], [-5.15, 1.64, 21.15]], "largest_force_eV_per_A": 0.079}, "notes_on_the_results": {"warnings": ["The joined cell has rearranged, moving an atom of Pd in Pd₄Se by 1.5 Å, and another search could end elsewhere."]}, "run_times": ["structure search with the learned potential PET-MAD and D3 (139 atoms): 447 s on 16 vCPUs (AMD EPYC).", "r²SCAN+rVV10 relaxation of a slab in our DFT code, 5 runs (64 to 139 atoms): 99 to 3,502 s each on 16 vCPUs (AMD EPYC, Intel Xeon).", "r²SCAN+rVV10 single point of a slab in our DFT code, 2 runs (139 atoms): 318 to 359 s each on 60 vCPUs (AMD EPYC, Intel Xeon).", "r²SCAN+rVV10 single point of a slab in our DFT code, 3 runs (64 to 75 atoms): 98 to 213 s each on 16 vCPUs (AMD EPYC)."]}